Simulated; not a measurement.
{"formula": "C13H6CrO5", "space_group": "P-1", "property": "spin–orbit splittings at the band edges", "method": {"name": "r²SCAN with spin–orbit coupling", "program": "dft", "known_error": "In our tests on 11 semiconductors with no atom heavier than tellurium, r²SCAN's split-off energies were typically 5% under the measured ones (in Carrier and Wei, arXiv:cond-mat/0403409), while its gaps are usually too narrow, and its spin splittings have had only one test against measurement (Sakano et al., arXiv:1205.3005)."}, "notes": ["The bands, and so the gap, were made self-consistent with spin–orbit coupling, with no atom moved.", "The crystal has an inversion, which with time reversal keeps every level twofold, so no band's spins are split.", "Coordinates of k are in the reciprocal axes of the conventional cell."], "caution": "The crystal's structure or ground state is in some doubt; see the notes after the results.", "structure": {"cell": {"a": 6.978, "b": 7.518, "c": 10.754, "alpha": 86.71, "beta": 71.78, "gamma": 86.73}, "sites": [["Cr", "2i", 0.0687, 0.3875, 0.2324], ["H", "2i", 0.0574, 0.8838, 0.9208], ["H", "2i", 0.0694, 0.7005, 0.4794], ["H", "2i", 0.337, 0.6862, 0.7928], ["H", "2i", 0.3476, 0.5961, 0.5708], ["H", "2i", 0.4594, 0.0634, 0.6309], ["H", "2i", 0.4537, 0.16, 0.8486], ["C", "2i", 0.0474, 0.3892, 0.7836], ["C", "2i", 0.0631, 0.8466, 0.824], ["C", "2i", 0.073, 0.7429, 0.573], ["C", "2i", 0.0913, 0.1487, 0.352], ["C", "2i", 0.0954, 0.0947, 0.227], ["C", "2i", 0.222, 0.7374, 0.7508], ["C", "2i", 0.227, 0.6851, 0.6249], ["C", "2i", 0.233, 0.419, 0.0632], ["C", "2i", 0.2631, 0.1002, 0.403], ["C", "2i", 0.2611, 0.483, 0.2878], ["C", "2i", 0.2671, 0.9812, 0.1492], ["C", "2i", 0.423, 0.9795, 0.3262], ["C", "2i", 0.4258, 0.9269, 0.2083], ["O", "2i", 0.1223, 0.2516, 0.7954], ["O", "2i", 0.2688, 0.1603, 0.5053], ["O", "2i", 0.2729, 0.9298, 0.0419], ["O", "2i", 0.3356, 0.4397, 0.9566], ["O", "2i", 0.383, 0.5372, 0.3264]], "relaxed_in": "r²SCAN+rVV10", "starting_structure": "a measured one from the Crystallography Open Database"}, "values": {"r²SCAN_gap_without_the_coupling_eV": 1.2, "r²SCAN_gap_with_the_coupling_eV": 1.2, "valence_top_at": "zone-boundary point k = (0, 0, 0.5)", "conduction_bottom_at": "zone-boundary point k = (0.5, 0, 0.5)", "valence_spin_splitting_meV": 0, "valence_spin_splitting_coefficient_α_eV_Å": 0, "conduction_spin_splitting_meV": 0, "conduction_spin_splitting_coefficient_α_eV_Å": 0}, "ground_state": {"method": "r²SCAN+rVV10", "program": "dft", "energy_above_hull_meV_per_atom": 391, "magnetic_order": "none"}, "notes_on_the_results": {"notes": ["Without the coupling, neither edge is a threefold level that lies clear of the other bands, so no split-off energy is given.", "The remaining notes are on the crystal's structure and ground state.", "Its volume ends 7% smaller than in the measured structure from which it began. The calculation leaves out thermal and zero-point expansion.", "In our tests on crystals of molecules, so narrow a gap in r²SCAN+rVV10 was typically 25 to 40% narrower than HSE06's."]}, "run_times": {"this_property": ["r²SCAN single point, 2 runs (50 atoms): 7 s (24 k-points) and 22 s (90 k-points) on 16 vCPUs (AMD EPYC).", "r²SCAN single point with band energies, 2 runs (50 atoms, 24 k-points): 9 s (bands at 30 k-points) and 19 s (bands at 82 k-points) on 16 vCPUs (AMD EPYC).", "r²SCAN+SOC single point with band energies (50 atoms, 24 k-points, with a search for the band edges over many further k-points): 28 s on 16 vCPUs (AMD EPYC).", "Together these used 23 vCPU-minutes."]}}